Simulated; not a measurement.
{"formula": "RbAgThCl6", "space_group": "P-31c", "property": "band gap", "method": {"name": "HSE06, without phonons or spin–orbit coupling, but for the values that name the coupling", "program": "dft"}, "notes": ["HSE06's band edges were sought on its k-mesh, at points where the ground state's bands lie at or near their edges, and where its own levels pointed to a narrower gap. So a place that symmetry doesn't fix is usually taken from those bands, and is only rough.", "The change that spin–orbit coupling makes to the gap is from HSE06 made self-consistent with it.", "Coordinates of k are in the reciprocal axes of the conventional cell."], "structure": {"cell": {"a": 6.905, "c": 14.572}, "sites": [["Rb", "2b", 0, 0, 0], ["Ag", "2c", "1/3", "2/3", 0.25], ["Th", "2d", "2/3", "1/3", 0.25], ["Cl", "12i", 0.0057, 0.3628, 0.6417]], "relaxed_in": "r²SCAN+rVV10", "starting_structure": "a calculated one from the Alexandria database"}, "values": {"band_gap_eV": 5.28, "gap_type": "indirect, but nearly direct", "valence_top_at": "near k = (0.67, −0.33, 0.38)", "conduction_bottom_at": "Γ", "least_direct_gap_eV": 5.3, "least_direct_gap_at": "Γ", "band_gap_with_spin_orbit_eV": 5.26, "least_direct_gap_with_spin_orbit_eV": 5.27}, "ground_state": {"method": "r²SCAN+rVV10", "program": "dft", "energy_above_hull_meV_per_atom": 67, "band_gap_eV": 3.94, "band_gap_with_spin_orbit_eV": 3.82, "magnetic_order": "none"}, "notes_on_the_results": {"on_the_method": {"known_error": "In our tests on ten ionic halides to which it gave 4 to 6 eV, HSE06 was 1.1 to 2.6 eV narrower than the measured band gap."}}, "run_times": {"this_property": ["HSE06 single point with band energies, 2 runs (18 atoms, 12 k-points): 16 s (bands at 1 k-point) and 57 s (bands at 4 k-points) on 16 vCPUs.", "HSE06+SOC single point with band energies (18 atoms, 12 k-points, bands at 1 k-point): 59 s on 32 vCPUs (AMD EPYC).", "Together these used 51 vCPU-minutes."]}}